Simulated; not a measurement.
{"formula": "Hf3VPd12", "space_group": "P4/mmm", "property": "magnetic ground state among collinear orders", "method": {"name": "r²SCAN", "program": "dft", "known_error": "On metals of V to Ni other than oxides and halides in our tests, it told rightly whether a magnet has a net moment or is an antiferromagnet in 82 of 96, made strong magnets' net moments 14% too large on average, and gave moments to 13 of 22 that have no magnetic order. Its competing phases and elements may have used any of our builds. Put on one zero, their energies agreed within 0.13 meV per atom in nine of ten, but about one magnetic run in fifty ended in another state."}, "notes": ["The moments are spins alone, and a site's is that within a sphere whose radius is about 0.4 of its atom's shortest bond.", "A label such as Pd2 counts that element's sites, in the structure's order.", "The values with spin–orbit coupling rest on a further run, with no atom moved and the spins started along c. All the others leave it out.", "The polarisation is averaged over about 0.1 eV.", "Moments that are too large can reverse the polarisation's sign, as they do in iron.", "In our tests r²SCAN made most magnetic metals' net moments too large, a few by over half. A weak moment can be several times too large, and even a large one may not be real."], "caution": "Some of these results are doubtful; see the notes after them.", "values": {"magnetic_order": "ferromagnetic", "kind_of_order_is_decided_in_this_method": false, "net_moment_μB_per_formula_unit": 1.86, "magnetisation_T": 0.087, "site_moments_μB": {"V": 1.89, "Pd2": -0.04}, "spin_polarisation_at_fermi_level_percent": 56, "with_spin_orbit": {"sizes_of_spin_moments_μB": {"V": 1.89}, "net_spin_moment_μB_per_formula_unit": 1.76}, "without_it_on_the_same_k_points": {"sizes_of_spin_moments_μB": {"V": 1.88}, "net_spin_moment_μB_per_formula_unit": 1.84}, "list_of_orders": [{"order": "parallel spins", "energy_meV_per_magnetic_atom": 0}, {"order": "spins opposed in none of the V–V pairs at 3.96 Å and all at 15.83 Å", "energy_meV_per_magnetic_atom": 0.1}, {"order": "spins opposed in 1/4 of the V–V pairs at 3.96 Å and none at 15.83 Å", "energy_meV_per_magnetic_atom": 9.0}, {"order": "spins opposed in all of the V–V pairs at 3.96 Å and none at 15.83 Å", "energy_meV_per_magnetic_atom": 26}]}, "structure": {"cell": {"a": 3.961, "c": 15.831}, "sites": [["Hf", "1a", 0, 0, 0], ["Hf", "2g", 0, 0, 0.255], ["V", "1b", 0, 0, 0.5], ["Pd", "1c", 0.5, 0.5, 0], ["Pd", "1d", 0.5, 0.5, 0.5], ["Pd", "2h", 0.5, 0.5, 0.2511], ["Pd", "4i", 0, 0.5, 0.1258], ["Pd", "4i", 0, 0.5, 0.3775]], "relaxed_in": "r²SCAN", "starting_structure": "a calculated one from the Alexandria database"}, "ground_state": {"method": "r²SCAN", "program": "dft", "energy_above_hull_meV_per_atom": 0}, "notes_on_the_results": {"notes": ["By their coarse meshes of k-points, the list's energies can be several meV off.", "The magnetic order is undecided, since the lowest states are too close to rank with confidence. One of them has opposed spins and no net moment, and the values are for another.", "No state is clearly lower than this one, of those found from eight collinear starts. The list's distances and energies, per V, are from rougher runs with fewer k-points, on the structure relaxed from parallel spins. With the full k-points, and relaxed only where that promised a gain, the best other state lies 0.2 meV per V lower. That is so slight that parallel spins are shown by convention. The list leaves out further states, from +27 up.", "Spin–orbit coupling takes the ground state's density of states at the Fermi level from 0.18 to 0.23 per eV per atom."]}}